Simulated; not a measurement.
{"formula": "ZrV2O6", "space_group": "Cm", "property": "surface energy and band edges", "of": {"face": "(3 1 1)", "terminations": ["half a plane of O, with VO2 at 1.44 Å, half a plane of O at 1.87 Å and Zr at 1.95 Å beneath it as cut", "O (out of ZrO2), with VO2 at 1.54 Å, ZrO (out of ZrO2) at 1.79 Å and VO2 at 2.22 Å beneath it as cut"]}, "method": {"name": "r²SCAN+U (U = 1 eV on V) on a slab", "program": "dft"}, "notes": ["The cut isn't flat, but goes round some atoms.", "The cut breaks 12.8 Zr–O (2.14 to 2.36 Å) and 7.3 V–O (1.91 to 2.17 Å) bonds per nm², for the two new faces together.", "The slab's two sides differ, so its energy and stress are their means, and any pair of numbers is in the order of the terminations.", "The slab is bare and stoichiometric. A learned potential (PET-OMat) chose its cut and starting positions, from which r²SCAN+U relaxed it, with its middle held.", "The remaining notes are on the crystal's structure and ground state.", "r²SCAN+U can choose the wrong magnetic order, or give one to a crystal that really has none.", "A U can give moments to a compound with one d electron that really has none, as it does the metal SrVO₃, and VO₂, whose ions really pair."], "caution": "Some of these results are doubtful; see the notes after them.", "structure": {"cell": {"a": 9.677, "b": 3.642, "c": 6.553, "beta": 118.35}, "sites": [["Zr", "2a", 0, 0, 0], ["V", "2a", 0.165, 0, 0.6087], ["V", "2a", 0.8012, 0, 0.3581], ["O", "2a", 0.0132, 0, 0.6849], ["O", "2a", 0.2367, 0, 0.3525], ["O", "2a", 0.3469, 0, 0.8836], ["O", "2a", 0.6303, 0, 0.0659], ["O", "2a", 0.7109, 0, 0.5765], ["O", "2a", 0.9512, 0, 0.278]], "relaxed_in": "r²SCAN+U (U = 1 eV on V)", "starting_structure": "a calculated one from the Alexandria database", "slab": {"atoms": 90, "thickness_A": 18.6, "surface_cell": {"a": 7.3, "b": 7.5, "gamma": 84.9}}}, "values": {"mean_surface_energy_J_per_m2": null, "ionisation_energy_eV": null, "electron_affinity_eV": null}, "ground_state": {"method": "r²SCAN+U", "program": "dft", "energy_above_hull_meV_per_atom": 63, "magnetic_order": "antiferromagnetic"}, "notes_on_the_results": {"notes": ["Those differ slightly, which adds to the error of any difference between the runs, and can by itself fail a check.", "The slab, or the cell that it's set against, may not have kept the crystal's state of spins and orbitals, since the slab has under a quarter of that cell's gap. More than 3.5 Å below the face, neighbouring atoms move 0.5 Å against each other as the slab relaxes, so it may no longer be a piece of this crystal. So its figures are unreliable, and none is given as a value.", "In the slab's middle, the orbitals that have a U started from the crystal's own filling. Near its faces they went on from a thinner slab's, which had started from that too. The free atoms were slightly shaken. Some or all of the outer V ions ended in another filling than the crystal's. The outer ions' other fillings weren't searched, and one may lie lower."], "on_the_method": {"known_error": "None applies, since it gives no value."}}, "run_times": {"this_property": ["The learned potential PET-OMat, first guess at the structure, which DFT may not use (18 atoms): 7 s on 4 vCPUs (AMD EPYC).", "The learned potential PET-OMat, screening and relaxations of candidate slabs, 7 runs: from 86 s (at most 96 atoms, 1 face) to 7.8 min (at most 96 atoms, 14 faces) on 16 vCPUs, summing to 23 min.", "r²SCAN+U single point (90 atoms, 9 k-points, spin-polarised, cell with vacuum): 29 min on 16 vCPUs (AMD EPYC).", "r²SCAN+U single point (144 atoms, 6 k-points, spin-polarised, cell with vacuum): 39 min on 32 vCPUs (AMD EPYC).", "r²SCAN+U single point, 14 runs (spin-polarised): from 13 s (18 atoms, 60 k-points) to 22 min (90 atoms, 64 k-points, cell with vacuum) on 16 vCPUs (AMD EPYC), summing to 84 min.", "r²SCAN+U single point, 2 runs (spin-polarised, cell with vacuum): 25 min (108 atoms, 56 k-points) and 33 min (144 atoms, 40 k-points) on 32 vCPUs (AMD EPYC).", "r²SCAN+U relaxation in a fixed cell, 6 runs (spin-polarised): from 31 s (18 atoms, 63 k-points, 8 steps) to 23 min (90 atoms, 25 k-points, cell with vacuum, 11 steps) on 16 vCPUs (AMD EPYC), summing to 66 min.", "r²SCAN+U single point, with its SCF unconverged, 2 runs (90 atoms, 9 k-points, spin-polarised, cell with vacuum): 39 to 65 min each on 16 vCPUs (AMD EPYC).", "r²SCAN+U single point, with its SCF unconverged (144 atoms, 6 k-points, spin-polarised, cell with vacuum): 60 min on 32 vCPUs (AMD EPYC).", "r²SCAN+U single point, unfinished, 2 runs (90 atoms, 9 k-points, spin-polarised, cell with vacuum): 5.0 h each on 32 vCPUs (AMD EPYC).", "r²SCAN+U single point, out of memory (144 atoms, 6 k-points, spin-polarised, cell with vacuum): 12 s on 32 vCPUs (Intel Xeon).", "r²SCAN+U single point with band energies (18 atoms, 36 k-points, bands at 1 k-point, spin-polarised): 20 s on 4 vCPUs (AMD EPYC).", "HSE06 single point with band energies (18 atoms, 36 k-points, bands at 4 k-points, spin-polarised): 73 s on 16 vCPUs (AMD EPYC).", "Together these used 486 vCPU-hours.", "These runs were for 6 cuts of its faces together."]}}